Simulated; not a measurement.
{"formula": "Cu2WO4", "space_group": "P-1", "property": "Seebeck coefficient against doping and temperature", "of": {"carriers": "electrons"}, "method": {"name": "Boltzmann equation at a constant relaxation time, on HSE06's bands with spin–orbit coupling, as our own script fitted them to its levels and r²SCAN's", "program": "The DFT code and BoltzTraP2 26.3.1", "known_error": "In our only tests with gaps over 1 eV in r²SCAN, on three oxides and TiCoSb, whose gaps reach 2.2 eV, it fell short of all 14 measured coefficients, typically by a third."}, "notes": ["BoltzTraP2 interpolated the bands from 113 k-points that symmetry leaves distinct, and misses further points near the edges by about 2 meV.", "Each mass is that of one parabolic band with as many electrons and the same conductivity or Seebeck coefficient.", "The values without an axis are for grains of all orientations side by side. In so low a symmetry the axes are the conductivity's principal ones, which are found anew at each doping and temperature.", "While one sign of carrier conducts, the coefficient depends on how the relaxation time changes with energy, and not on its length. The second set of values has scattering in proportion to the density of states, which in doped crystals missed measurements by more, nearly always falling short, and sometimes had the wrong sign.", "Doping only moves the Fermi level in the static crystal's bands, which is crude at 10²¹ per cm³. Phonon drag and polarons are left out, and whether the crystal can be so doped or so heated isn't calculated.", "The remaining notes are on the crystal's structure and ground state.", "r²SCAN binds monovalent Cu in oxides too weakly against divalent Cu and the metal, by about 0.1 eV for each Cu atom in our test against measurement. So it makes Cu₂O unstable against CuO and Cu, though the real one is stable.", "r²SCAN puts Cu's and Ag's filled d levels too high, so such a compound's gap is typically 0.8 to 1.5 eV too narrow, and can close."], "caution": "Some of these results are doubtful; see the notes after them.", "structure": {"cell": {"a": 5.861, "b": 7.891, "c": 8.141, "alpha": 110.18, "beta": 95.09, "gamma": 92.99}, "sites": [["Cu", "1a", 0, 0, 0], ["Cu", "1b", 0, 0, 0.5], ["Cu", "2i", 0.1282, 0.3616, 0.048], ["Cu", "2i", 0.1429, 0.2423, 0.3368], ["Cu", "2i", 0.2192, 0.7041, 0.4012], ["W", "2i", 0.3476, 0.638, 0.7748], ["W", "2i", 0.4913, 0.072, 0.82], ["O", "2i", 0.1342, 0.6644, 0.6026], ["O", "2i", 0.139, 0.5417, 0.8756], ["O", "2i", 0.2494, 0.0651, 0.6695], ["O", "2i", 0.28, 0.8216, 0.2472], ["O", "2i", 0.2921, 0.9226, 0.9488], ["O", "2i", 0.4196, 0.287, 0.0085], ["O", "2i", 0.4341, 0.1735, 0.2867], ["O", "2i", 0.4891, 0.4537, 0.6582]], "relaxed_in": "r²SCAN", "starting_structure": "a calculated one from the Open Quantum Materials Database"}, "values": {"net_doping_per_cm3": [1e+18, 1e+19, 1e+20, 1e+21], "seebeck_coefficient_microvolt_per_K": {"300 K": [-702, -503, -306, -117], "600 K": [-763, -565, -366, -170], "900 K": [-793, -594, -396, -197]}, "seebeck_coefficient_with_scattering_by_density_of_states_microvolt_per_K": {"300 K": [-656, -458, -265, -97], "600 K": [-749, -551, -354, -167], "900 K": [-790, -592, -394, -199]}, "seebeck_coefficient_by_axis_microvolt_per_K": {"best conducting": {"300 K": [-698, -499, -302, -127], "600 K": [-785, -587, -389, -194], "900 K": [-813, -614, -416, -215]}, "second": {"300 K": [-714, -516, -320, -108], "600 K": [-731, -533, -333, -122], "900 K": [-749, -550, -351, -147]}, "third": {"300 K": [-684, -485, -287, -102], "600 K": [-760, -561, -364, -176], "900 K": [-803, -605, -407, -212]}}, "conductivity_over_relaxation_time_1e18_per_ohm_m_s": {"300 K": [0.0052, 0.052, 0.51, 4.3], "600 K": [0.0038, 0.038, 0.38, 3.4], "900 K": [0.0031, 0.031, 0.31, 2.8]}, "conductivity_over_relaxation_time_by_axis_1e18_per_ohm_m_s": {"best conducting": {"300 K": [0.0076, 0.076, 0.74, 6.5], "600 K": [0.006, 0.06, 0.6, 5.8], "900 K": [0.0053, 0.053, 0.53, 5.2]}, "second": {"300 K": [0.0056, 0.056, 0.55, 4.9], "600 K": [0.004, 0.04, 0.39, 3.2], "900 K": [0.0027, 0.027, 0.26, 2.2]}, "third": {"300 K": [0.0023, 0.023, 0.22, 1.6], "600 K": [0.0015, 0.015, 0.15, 1.3], "900 K": [0.0013, 0.013, 0.13, 1.2]}}, "fermi_level_above_the_conduction_band_bottom_eV": {"300 K": [-0.15, -0.09, -0.03, 0.05], "600 K": [-0.36, -0.24, -0.12, 0.01], "900 K": [-0.58, -0.4, -0.22, -0.03]}, "conductivity_mass_in_electron_masses": {"300 K": [5.5, 5.5, 5.6, 6.5], "600 K": [7.4, 7.4, 7.4, 8.3], "900 K": [9.1, 9.1, 9.2, 10]}, "seebeck_mass_in_electron_masses": {"300 K": [5.0, 5.0, 5.0, 4.4], "600 K": [4.0, 4.0, 4.0, 3.7], "900 K": [3.4, 3.4, 3.4, 3.1]}, "highest_power_factor_over_relaxation_time_1e10_W_per_m_K2_s": {"300 K": 7.0, "600 K": 9.9, "900 K": 11}, "doping_at_that_power_factor_per_cm3": {"300 K": 5e+20, "600 K": 8e+20, "900 K": 1e+21}, "seebeck_coefficient_at_that_power_factor_microvolt_per_K": {"300 K": -179, "600 K": -186, "900 K": -197}, "gap_of_these_bands_eV": 2.29}, "ground_state": {"method": "r²SCAN", "program": "dft", "energy_above_hull_meV_per_atom": 54, "magnetic_order": "none"}, "notes_on_the_results": {"notes": ["The electrons are so heavy that they may hop rather than move in bands, which the calculation assumes.", "The bands are r²SCAN's, corrected by a fit to HSE06's own levels at 37 k-points. Near the edges the fit misses a point that is left out of it by about 5 meV, on average.", "The bands have a gap of 2.29 eV, against a gap of 1.25 eV in r²SCAN with spin–orbit coupling.", "Within 0.3 eV of their bottom, the conduction bands have minima at the zone-boundary point k = (0, 0.5, 0) (one valley), at a point near k = (0.01, −0.37, 0.23) (2 valleys, 0.12 eV higher) and at the zone-boundary point k = (0.5, 0.5, −0.5) (one valley, 0.26 eV higher). Here k is in the reciprocal axes of the conventional cell. Valleys with a barrier of under 15 meV between them count as one.", "The highest power factor is sought among the dopings of 10¹⁷ to 10²¹ per cm³ that give the coefficient the carriers' own sign, and leave the Fermi level within 0.5 eV of the gap. At 900 K it is still rising at one of those limits.", "The remaining notes are on the crystal's structure and ground state.", "The crystal's relaxation began in space group P1 with 28 atoms in the primitive cell, and ended within 0.03 Å of the higher symmetry of space group P-1.", "Learned potentials relaxed some other structures of this formula and put them higher, and DFT didn't calculate them, so one may still be lower."]}, "run_times": {"this_property": ["r²SCAN+SOC single point with band energies, 6 runs (28 atoms, 36 k-points): from 69 s (bands at 44 k-points) to 2.2 min (bands at 43 k-points) on 16 vCPUs (Intel Xeon), summing to 9.3 min.", "Gaussian-process model of a hybrid's correction to the bands, 3 runs: 1 to 3 s each on 4 vCPUs (AMD EPYC), summing to 5 s.", "HSE06+SOC single point with band energies, 5 runs (28 atoms, 12 k-points, bands at 6 k-points, light settings): 3.3 to 4.2 min each on 32 vCPUs (Intel Xeon), summing to 19 min.", "BoltzTraP2, band interpolation and Boltzmann transport (28 atoms, 16 bands, 113 irreducible k-points): 5 s on 4 vCPUs (AMD EPYC).", "BoltzTraP2, band interpolation and search for valleys (28 atoms, 16 bands, 113 irreducible k-points): 2 s on 4 vCPUs (AMD EPYC).", "Together these used 13 vCPU-hours."]}}